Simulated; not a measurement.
{"reaction": "AlH2Et → AlHEt + H", "what": "Loss of H from ethyldihydridoaluminium as a radical, in the gas", "ligands": {"Et": "ethyl"}, "about": "Each species is calculated as one uncharged molecule in vacuum, in its lowest form found, whatever its form in a real solid, liquid or vapour. Molecules are chosen to fill series, and some have never been made.", "series": ["Loss of H from MH2Et as a radical, in the gas", "Loss of X from AlEtX2 as a radical, in the gas", "Loss of H from AlH2Z as a radical, in the gas", "Loss of H from AlHₙEt₃₋ₙ as a radical, in the gas"], "method": {"program": "The DFT code, in Gaussian basis sets, with all electrons and scalar relativity (X2C).", "structures": "Shapes, conformers and spins were searched with the learned potential OrbMol-v2. The lowest few of each spin were then relaxed in PBE0-D3(BJ), which also gave the harmonic vibrations. That used x2c-TZVPPall on C and H, and the energies' basis on other atoms.", "energies": "Single points on those structures, each with a search for lower electronic states, in x2c-TZVPPall (quadruple zeta from K on) with added diffuse functions, and with no counterpoise correction. Open shells are unrestricted, and so is a singlet where that lowers it. Each species has the spin that is lowest in ωB97M-V, which is the main method. ωB97M(2) is a double hybrid.", "CCSD(T)": "On restricted Hartree–Fock orbitals, in x2c-TZVPPall, plus MP2's change on going to x2c-QZVPPall with added diffuse functions. Hf to Hg instead have cc-pwCVTZ-PP and cc-pwCVQZ-PP, with core potentials. The valence is correlated, with any shells just under it, and the rest is frozen. It isn't extrapolated to a complete basis.", "thermal_terms": "An ideal gas at 1 bar, of rigid rotors with PBE0-D3(BJ)'s unscaled harmonic vibrations. The entropy of modes under about 100 cm⁻¹ is damped by Grimme's formula. Only one conformer counts, so entropies and free energies of floppy molecules are rough. All the methods share these terms, and the spin–orbit shift.", "charges_and_bond_orders": "Intrinsic charges and spin populations come from the DFT code's own form of intrinsic atomic orbitals, and bond orders are Wiberg–Mayer indices in similar orbitals.", "spin_orbit_coupling": "Only degenerate radicals' first-order lowering is counted, from their PBE0 orbitals, or for a free atom from the DFT code's built-in PBE atom."}, "check_against_measurements": "This reaction counts as unchecked, as the check had too few cases like it. On 36 measured main-group bond enthalpies (nearly all to H, halogens or alkyls, and none of them to Ga or In), ωB97M-V is off by a mean of 10 kJ/mol (3.1%), and passes the marks that were set beforehand.", "check_of_the_search": "Of 139 random reactions that were searched again, with 2.5 times the effort and other random starts, 0 of 263 species and 2 of 32 saddles came out over 4 kJ/mol lower. The largest fall in a barrier was 41 kJ/mol (13%). The reaction enthalpies moved by a mean of 0.1 kJ/mol (0.04%). That leaves out 1 whose repeat hadn't ended.", "products_less_reactants": {"enthalpy_at_298_K_kJ_per_mol": {"ωB97M-V": 360.0, "PBE0-D3(BJ)": 332.6, "r²SCAN-D4": 337.0, "ωB97M(2)": 356.0, "CCSD(T)": 354.6}, "agreement": "The 5 values agree on its sign. They span 27 kJ/mol, or 8% of ωB97M-V's.", "its_parts_kJ_per_mol": {"ωB97M-V electronic energy": 375.0, "spin–orbit shift": 0.0, "PBE0-D3(BJ) zero-point energy": -20.1, "heating to 298 K": 5.1}, "PBE0-D3(BJ)_entropy_at_298_K_J_per_mol_K": 113, "ωB97M-V_Gibbs_energy_at_1_bar_kJ_per_mol": {"298 K": 326, "500 K": 302, "700 K": 278}, "D3(BJ)_dispersion's_part_of_PBE0's_value_kJ_per_mol": 0.3}, "the_broken_bond_in_PBE0-D3(BJ)": {"ligand": "H", "distances_Å": {"Al–H": 1.591}, "bond_order": 0.92, "relaxed_force_constant_N_per_m": 205, "ligand's_intrinsic_charge_e": -0.24, "ligand's_Bader_charge_e": -0.74, "electronic_energy_to_part_the_unrelaxed_fragments_kJ_per_mol": 348, "their_relaxation_afterwards_kJ_per_mol": {"the rest": -1, "the ligand": 0}}, "ceilings_on_the_rate": {"method": "A rough ceiling, as no path was searched: the equilibrium constant, times the rate at which the two products would rejoin if every collision of hard spheres 5 Å across did so, and at most kT/h. A barrier to rejoining, a change of spin or the need to line up makes the real rate lower, perhaps by powers of ten. It's the forward rate alone, in the high-pressure limit, so a small molecule at a reactor's pressure can be far slower, and a surface far faster. The rates aren't checked against measurements, and an error of 10 kJ/mol changes one 8-fold at 300 °C. The methods share their entropies, whose error can be tenfold too, and isn't in the spread.", "200 °C": {"log10_of_the_rate_per_s": {"ωB97M-V": -23.2, "PBE0-D3(BJ)": -20.1, "r²SCAN-D4": -20.6, "ωB97M(2)": -22.7, "CCSD(T)": -22.6}, "spread_across_methods_in_powers_of_ten": 3.0, "in_ωB97M-V": {"set_by": "the products' parting", "ΔH_kJ_per_mol": 362, "log10_of_the_prefactor_of_exp(−ΔH/RT)_per_s": 16.8}}, "300 °C": {"log10_of_the_rate_per_s": {"ωB97M-V": -16.2, "PBE0-D3(BJ)": -13.7, "r²SCAN-D4": -14.1, "ωB97M(2)": -15.8, "CCSD(T)": -15.7}, "spread_across_methods_in_powers_of_ten": 2.5, "in_ωB97M-V": {"set_by": "the products' parting", "ΔH_kJ_per_mol": 363, "log10_of_the_prefactor_of_exp(−ΔH/RT)_per_s": 16.9}}, "400 °C": {"log10_of_the_rate_per_s": {"ωB97M-V": -11.3, "PBE0-D3(BJ)": -9.2, "r²SCAN-D4": -9.5, "ωB97M(2)": -11.0, "CCSD(T)": -10.9}, "spread_across_methods_in_powers_of_ten": 2.1, "in_ωB97M-V": {"set_by": "the products' parting", "ΔH_kJ_per_mol": 363, "log10_of_the_prefactor_of_exp(−ΔH/RT)_per_s": 16.9}}}, "species": [{"species": "AlH2Et", "name": "ethyldihydridoaluminium", "formula": "C2H7Al", "spin": "singlet", "starts_relaxed": {"by the learned potential": 24, "by DFT, until clearly higher": 2}, "in_PBE0-D3(BJ)": {"bonds_to_the_centre": [{"ligand": "H", "count": 2, "distances_Å": {"Al–H": 1.591}, "bond_order": 0.92, "relaxed_force_constant_N_per_m": 205, "ligand's_intrinsic_charge_e": -0.24}, {"ligand": "Et", "count": 1, "distances_Å": {"Al–C": 1.957}, "bond_order": 0.84, "relaxed_force_constant_N_per_m": 224, "ligand's_intrinsic_charge_e": -0.37}], "angles_degrees": {"C–Al–H": [120, 121], "H–Al–H": [119]}, "centre's_charge_e": {"intrinsic": 0.84, "Bader": 2.24}, "dipole_moment_D": 0.78, "highest_filled_level_eV": -7.54, "orbital_gap_eV": 6.2, "zero_point_energy_kJ_per_mol": 202.0, "entropy_at_298_K_J_per_mol_K": 305, "strongest_harmonic_infrared_bands_[cm⁻¹,km/mol]": [[495, 58], [665, 187], [788, 290], [1898, 431], [3036, 51]], "atoms_Å": "Al 0.000 0.000 0.000; H -0.841 1.291 0.396; H -0.509 -0.923 -1.191; C 2.067 0.482 2.084; C 1.643 -0.459 0.958; H 2.235 1.498 1.719; H 1.302 0.552 2.860; H 2.991 0.157 2.570; H 1.523 -1.482 1.339; H 2.444 -0.548 0.212"}}, {"species": "AlHEt", "name": "ethylhydridoaluminium", "formula": "C2H6Al", "spin": "doublet", "⟨S²⟩_in_ωB97M-V": 0.751, "starts_relaxed": {"by the learned potential": 24, "by DFT, until clearly higher": 2}, "in_PBE0-D3(BJ)": {"bonds_to_the_centre": [{"ligand": "H", "count": 1, "distances_Å": {"Al–H": 1.609}, "bond_order": 0.92, "relaxed_force_constant_N_per_m": 185, "ligand's_intrinsic_charge_e": -0.22}, {"ligand": "Et", "count": 1, "distances_Å": {"Al–C": 1.974}, "bond_order": 0.88, "relaxed_force_constant_N_per_m": 200, "ligand's_intrinsic_charge_e": -0.35}], "angles_degrees": {"C–Al–H": [117]}, "centre's_charge_e": {"intrinsic": 0.57, "Bader": 1.46}, "centre's_intrinsic_spin_population": 0.84, "dipole_moment_D": 0.71, "highest_filled_level_eV": -5.24, "orbital_gap_eV": 3.26, "zero_point_energy_kJ_per_mol": 181.9, "entropy_at_298_K_J_per_mol_K": 303, "strongest_harmonic_infrared_bands_[cm⁻¹,km/mol]": [[506, 26], [618, 123], [1800, 288], [3036, 59], [3110, 30]], "atoms_Å": "Al 0.000 0.000 0.000; H 0.256 0.857 -1.338; C 0.656 -0.116 2.947; C 0.888 0.638 1.643; H -0.402 -0.133 3.218; H 0.979 -1.157 2.872; H 1.197 0.333 3.784; H 1.959 0.674 1.398; H 0.588 1.691 1.741"}}, {"species": "H", "name": "hydrogen atom", "formula": "H", "smiles": "[H]", "spin": "doublet", "⟨S²⟩_in_ωB97M-V": 0.75}], "run_times": ["search over shapes, conformers and spins, with the learned potential OrbMol-v2, 2 runs (9 to 10 atoms): 22 s each on 4 vCPUs (AMD EPYC, Intel Xeon).", "PBE0-D3(BJ) relaxations and vibrations, in the DFT code, 3 runs (1 to 10 atoms): 4 to 101 s each on 4 vCPUs (AMD EPYC, Intel Xeon).", "single points in four functionals, with PBE0's charges and bond orders, in the DFT code, 3 runs (1 to 10 atoms): 7 to 58 s each on 4 vCPUs (AMD EPYC, Intel Xeon).", "CCSD(T) in a triple-zeta basis, and MP2 in a quadruple-zeta one, in the DFT code, 2 runs (9 to 10 atoms): 18 to 32 s each on 8 vCPUs (AMD EPYC).", "CCSD(T) in a triple-zeta basis, and MP2 in a quadruple-zeta one, in the DFT code (1 atoms): 2 s on 4 vCPUs (AMD EPYC).", "PBE0-D3(BJ) single points of the two unrelaxed fragments, in the DFT code (9 atoms): 5 s on 4 vCPUs (AMD EPYC)."]}